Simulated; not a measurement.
{"subject": "2H-MoTe₂ with F on 2.08% of the Te sites (5.4×10²⁰ cm⁻³)", "series": ["Dopants on 2.08% of the Te sites of 2H-MoTe₂ (5.4×10²⁰ cm⁻³)", "F on Te in 2H-MoTe₂"], "host": {"name": "2H-MoTe₂", "space_group": "P6_3/mmc", "conventional_vectors_ang": {"a": [3.542, 0.0, 0.0], "b": [-1.771, 3.068, 0.0], "c": [0.0, 0.0, 14.181]}, "about": "Its lattice was relaxed beforehand in our DFT code, with r²SCAN+rVV10. It's the bulk layered crystal, and not a monolayer. Where the cell has several layers, only one holds a dopant.", "conduction_edge_at": "0.58 of the way from Γ to K", "valence_edge_at": "Γ"}, "cell": {"about": "One neutral dopant in a periodic cell with the undoped lattice, so the dopants form an ordered array, all of them substitutional, with no pairs, clusters or compensating defects. It doesn't show whether so much can be dissolved, or how much of it would be active in a real sample. In particular, one neutral dopant can't form a negative DX centre by taking another's electron.", "formula": "Mo24Te47F", "nearest_dopants_apart_ang": 12.3, "vectors_ang": [[0.0, 12.271, 0.0], [-10.627, 6.135, 0.0], [0.0, 0.0, 14.181]]}, "structure": {"method": "r²SCAN+rVV10 in VASP 6.6.1 (our patched build), on a k-mesh of 3×3×3, through Γ, with our own optimiser. PBEsol first relaxed 6 starts with no symmetry in a cell of 72 atoms: the dopant on its site, with its neighbours moved out or in, with a bond broken in either of two ways, and shaken. r²SCAN+rVV10 then relaxed the lowest few there, each with the symmetry that it nearly had, and the best once more with no symmetry and a bond stretched. A form with less symmetry is taken only if it's lower by about 0.03 eV. In r²SCAN+rVV10, a dopant whose valence differs from the replaced atom's began with a moment, and unless one is given lost it, or was lower without it. A hybrid's own relaxation, which wasn't run, might trap a carrier that this leaves free.", "site": "Te site, beside 3 Mo", "point_group": "m", "keeps_the_site's_symmetry": false, "dopant's_move_ang": 0.69, "bonds_ang": ["Mo 2.177", "Mo 2.177", "Mo 2.821"], "moment_bohr_magnetons": 1.0, "the_replaced_atom's_bonds_ang": ["Mo 2.722", "Mo 2.722", "Mo 2.722"], "atoms_near_the_dopant_ang": ["F 0.000 0.000 0.000", "Mo 0.250 1.788 1.216", "Mo -1.424 -1.111 1.216", "Mo 2.144 -1.238 1.353", "Te 0.341 -0.197 3.080", "Te -1.460 2.859 -0.606", "Te -3.206 -0.165 -0.606", "Te 2.009 2.822 -0.592", "Te -1.439 -3.151 -0.592", "Te 3.765 -0.194 -0.574", "Te 2.050 -3.164 -0.574", "Mo -3.216 1.856 1.207"], "other_forms": [{"energy_over_it_eV": 0.18, "site": "Te site, beside 3 Mo", "point_group": "3m", "keeps_the_site's_symmetry": true, "dopant's_move_ang": 0.59, "bonds_ang": ["Mo 2.279", "Mo 2.279", "Mo 2.279"], "moment_bohr_magnetons": 0.98}], "notes": ["Another site or form lies close, and the other methods might prefer it."]}, "lattice_strain": {"method": "r²SCAN+rVV10 in VASP 6.6.1 (our patched build): the doped cell's stress, less the undoped cell's and corrected for the plane waves' cutoff and the forces left on its atoms, over the host's stiffness. This is the strain that would free the cell, to first order, averaged over the dopant's orientations. It includes the free carriers' own effect. The bands below are at the undoped lattice, and the gap's further change is the undoped host's under this strain, in r²SCAN+rVV10.", "known_error": "Against measured lattices, for 17 dopants in Si, Ge, diamond, GaAs, GaSb and two oxides, the median error in the strain over the dopants' density was 0.25 Å³, or 9%, with every sign right, which passed our check. In those oxides, Nb's in SrTiO₃ was 1% too large, and Sn's in In₂O₃ 37% too small. It has no layered host.", "mean_linear_strain_percent": -0.147, "by_axis_percent": {"across c": -0.268, "along c": 0.094}, "linear_strain_over_the_dopants'_density_ang3": -2.73, "gap's_further_change_eV": 0.012}, "bands": {"method": "Each method is a self-consistent run in VASP 6.6.1 (our patched build) on the structure above, with a Gaussian smearing of 0.08 eV and no spin–orbit coupling. Our own script unfolds its orbitals by projecting them on the host's Bloch states. A doped cell's band edge is where most of the weight of the host's edge state has gone, so the dopant's own states may lie in the gap beyond it. Where the dopant splits degenerate states, an edge or valley is the mean of those that fold onto one k-point of the cell. Changes are from the same cell with no dopant, and an edge's own shift is against the mean potential at the cores of the host's atoms beyond the dopant's neighbours. A share on an atom is that of the weight within all the atoms' spheres. Carriers count as free where over half of their orbital (or 35%, if that gives a whole number of them) lies on the host's few states nearest the edge, or nearly all on its nearest dozen, and the edge itself holds some. Two filled orbitals that share one such state evenly count as one. The plane waves reach 430 eV, with the PAW files F, Mo_sv and Te_GW. The array folds host states near the conduction edge onto each other, and the dopant's self-consistent potential mixes them. The scattering potential is the root-mean-square matrix element between those that first become nearly level, about 0.02 eV from the edge and 0.59 Å⁻¹ apart, times the cell's volume. Where a second band is nearly level at the same wavevector, the mean includes the element with it too, which may be zero by symmetry. In the Born approximation the rate of scattering between them goes as its square. It isn't a mobility, and says nothing of scattering between other states. It's left out where the dopant mixes them strongly with further levels. Levels are from the doped cell's valence edge, and their ranges are over the k-points that were run. The dopant's own are the states with over a quarter of their weight on it, within the energies that were looked at. For these levels, an edge that isn't well defined is taken as the undoped cell's, aligned by the potential at the cores, or, in a cell with no free carriers or partly filled band, as its lowest empty level, if that is higher.", "known_error": "Which of a dopant's carriers are bound, and its own levels, weren't checked against measurements, and one dopant in a cell can't be a mixture of charge states. Mo on 6.25% of In₂O₃'s In sites has no free electrons here in HSE06, though measured Mo-doped films have 2 to 5×10²⁰ cm⁻³. In our tests on F in ZnO and Al in Si, a cutoff of 620 eV with finer grids moved the meta-GGAs' change of gap, Fermi level and mass by at most 1%. For Al in 54 atoms of Si, a finer k-mesh moved HSE06's by 3%, 1% and under 1%. The array's shape matters. For 147 dopants in two shapes of cell, scaled to one concentration, r²SCAN's change of gap differed by a median of 0.012 eV (28% of it), and for one in ten by over 0.04 eV, or more than its own size. ", "r²SCAN, a meta-GGA": {"k_mesh": "3×3×3, through Γ", "spin": "It was started with a moment, and the array's moments are all parallel. An edge's level is the two spins' mean.", "outcome": "It gives no free carriers.", "moment_bohr_magnetons": {"cell": 1.0, "in_the_dopant's_sphere": 0.03, "in_its_neighbours'": 1.01}, "undoped_gap_eV": 0.878, "gap_change_eV": 0.013, "conduction_edge": {"shift_eV": 0.015, "weight_kept_percent": 91, "on_the_dopant_percent": 0.7, "minority_spin_over_majority_eV": -0.001}, "valence_edge": {"shift_eV": 0.002, "weight_kept_percent": 97, "on_the_dopant_percent": 0.2, "minority_spin_over_majority_eV": 0.016}, "gap_between_the_cell's_filled_and_empty_bands_at_the_k_points_run_eV": 0.624, "next_valleys": [{"band": "conduction", "at": "K", "from_the_edge_when_undoped_eV": 0.139, "change_eV": -0.04}, {"band": "valence", "at": "K", "from_the_edge_when_undoped_eV": 0.071, "change_eV": 0.016}], "scattering_potential_for_electrons_eV_ang3": 5.0, "impurity_bands_in_the_gap": [{"spin": "majority", "mean_eV": 0.22, "range_eV": [0.2, 0.25], "filled_percent": 100, "on_the_dopant_percent": 4, "on_its_neighbours_percent": 52, "can_hold_electrons": 1}], "energies_looked_at_eV": [-1.2, 1.7], "notes": ["The cell's own gap is narrower than that between these edges, since other states lie between them."]}, "TASK, a meta-GGA made for band gaps": {"k_mesh": "3×3×3, through Γ", "spin": "It was started with a moment, and the array's moments are all parallel. An edge's level is the two spins' mean.", "outcome": "It gives no free carriers.", "moment_bohr_magnetons": {"cell": 1.0, "in_the_dopant's_sphere": 0.03, "in_its_neighbours'": 1.22}, "undoped_gap_eV": 1.085, "conduction_edge": {"note": "It isn't well defined, since the dopant spreads its weight over levels that lie well apart.", "split_in_the_majority_spin_between": [{"shift_eV": -0.039, "weight_percent": 17}, {"shift_eV": 0.024, "weight_percent": 71}]}, "valence_edge": {"shift_eV": 0.0, "weight_kept_percent": 97, "on_the_dopant_percent": 0.2, "minority_spin_over_majority_eV": 0.02}, "gap_between_the_cell's_filled_and_empty_bands_at_the_k_points_run_eV": 0.655, "next_valleys": [{"band": "conduction", "at": "K", "from_the_edge_when_undoped_eV": 0.027, "change_eV": null}, {"band": "valence", "at": "K", "from_the_edge_when_undoped_eV": 0.04, "change_eV": 0.017}], "impurity_bands_in_the_gap": [{"spin": "majority", "mean_eV": 0.26, "range_eV": [0.25, 0.29], "filled_percent": 100, "on_the_dopant_percent": 4, "on_its_neighbours_percent": 53, "can_hold_electrons": 1}], "energies_looked_at_eV": [-1.2, 1.9]}, "LAK, a meta-GGA made for gaps and bonding": {"k_mesh": "3×3×3, through Γ", "spin": "It was started with a moment, and the array's moments are all parallel. An edge's level is the two spins' mean.", "outcome": "It gives no free carriers.", "moment_bohr_magnetons": {"cell": 1.0, "in_the_dopant's_sphere": 0.03, "in_its_neighbours'": 1.12}, "undoped_gap_eV": 0.941, "gap_change_eV": 0.013, "conduction_edge": {"shift_eV": 0.012, "weight_kept_percent": 91, "on_the_dopant_percent": 0.6, "minority_spin_over_majority_eV": -0.002}, "valence_edge": {"shift_eV": -0.001, "weight_kept_percent": 97, "on_the_dopant_percent": 0.2, "minority_spin_over_majority_eV": 0.018}, "gap_between_the_cell's_filled_and_empty_bands_at_the_k_points_run_eV": 0.741, "next_valleys": [{"band": "conduction", "at": "K", "from_the_edge_when_undoped_eV": 0.172, "change_eV": -0.041}, {"band": "valence", "at": "K", "from_the_edge_when_undoped_eV": 0.025, "change_eV": 0.016}], "scattering_potential_for_electrons_eV_ang3": 9.0, "impurity_bands_in_the_gap": [{"spin": "majority", "mean_eV": 0.18, "range_eV": [0.16, 0.21], "filled_percent": 100, "on_the_dopant_percent": 4, "on_its_neighbours_percent": 48, "can_hold_electrons": 1}], "energies_looked_at_eV": [-1.2, 1.8], "notes": ["The cell's own gap is narrower than that between these edges, since other states lie between them."]}, "no_result": {"HSE06": "It wasn't run in this cell."}, "agreement": "The methods agree on the number of free carriers. At the undoped lattice the gap widens in r²SCAN and LAK."}, "run_times": ["PBEsol relaxation of a doped cell in VASP, 6 runs (72 atoms): 638 to 1,423 s each on 16 vCPUs (AMD EPYC).", "r²SCAN+rVV10 relaxation of a doped cell in VASP, 5 runs (72 atoms): 4,700 to 10,520 s each on 32 vCPUs (AMD EPYC, Intel Xeon).", "r²SCAN bands of the doped cell in VASP (72 atoms): 3,780 s on 32 vCPUs (Intel Xeon).", "r²SCAN bands of the undoped cell in VASP (72 atoms): 1,180 s on 32 vCPUs (AMD EPYC).", "TASK bands of the doped cell in VASP (72 atoms): 4,696 s on 32 vCPUs (AMD EPYC).", "TASK bands of the undoped cell in VASP (72 atoms): 1,062 s on 32 vCPUs (AMD EPYC).", "LAK bands of the doped cell in VASP (72 atoms): 4,130 s on 32 vCPUs (AMD EPYC).", "LAK bands of the undoped cell in VASP (72 atoms): 1,433 s on 32 vCPUs (Intel Xeon).", "r²SCAN+rVV10 stress of the doped cell in VASP (72 atoms): 7,286 s on 32 vCPUs (Intel Xeon).", "r²SCAN+rVV10 stress of the undoped cell in VASP (72 atoms): 1,486 s on 32 vCPUs (AMD EPYC)."]}